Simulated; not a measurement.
{"formula": "Mg2GeO4", "space_group": "Imma", "property": "point defect", "of": {"defect": "F on O's site", "site": ["O", "8h", 0, 0.0141, 0.2208]}, "method": {"name": "r²SCAN supercell at one k-point, searched from several starting structures in PBEsol, corrected for its size, and set against HSE06's band edges", "program": "VASP 6.6.1, with our DFT code for the band edges and the permittivity, and pydefect 0.10.1 for the correction"}, "notes": ["Charges from +1 to −1 were calculated, in a supercell of 84 atoms whose images lie 10.2 Å apart. There, at one mean-value k-point, away from Γ, VASP relaxed twelve defect structures with PBEsol, and then, with r²SCAN, the best at each charge that the defect held. A relaxation stops, often at its first step in the second functional, once it is predicted to gain under 4 meV more in the first or 8 meV in the second, and that gain is counted. One that runs out of steps may have up to 50 meV left. The size correction (after Kumagai and Oba) uses a static permittivity of 7.1 to 12.8 by axis. Of two sites it is on the one that is lowest at a charge of +1, by 0.33 eV in PBEsol. Its other charges were started only there, and on another site its levels may differ.", "The remaining notes are on the crystal's structure and ground state.", "The gap in r²SCAN is typically 20 to 30% too narrow, by our tests."], "caution": "Some of these results are doubtful; see the notes after them.", "structure": {"cell": {"a": 5.891, "b": 5.871, "c": 8.355}, "sites": [["Mg", "4c", 0.25, 0.25, 0.25], ["Mg", "4e", 0, 0.25, 0.6396], ["Ge", "4a", 0, 0, 0], ["O", "8h", 0, 0.0141, 0.2208], ["O", "8i", 0.2221, 0.25, 0.0007]], "relaxed_in": "r²SCAN", "starting_structure": "a guess, made by putting other elements into another crystal's structure, and relaxing or resizing it with learned potentials"}, "values": {"host_band_gap_eV": 4.93, "stable_charges": null, "transition_levels": [{"charges": "+1/0", "above_valence_band_eV": null, "below_conduction_band_eV": null}, {"charges": "0/-1", "above_valence_band_eV": null, "below_conduction_band_eV": null}], "formation_energy_with_fermi_level_at_valence_band_top_eV": {"+1": -2.65, "0": null, "-1": 5.93}, "formation_energy_with_fermi_level_in_mid_gap_eV": -0.19, "growth_for_these_energies": {"favours_the_defect": "most", "chemical_potentials_from_elements_at_0_K_eV": {"F": -4.12, "O": -2.83}, "in_equilibrium_with": ["the phases into which the crystal would decompose, in its place", "elemental Ge", "solid MgGeO₃ from the Materials Project", "solid Mg₁₄Ge₅O₂₄ from the Materials Project", "solid MgF₂ from the Materials Project"]}, "unpaired_electrons": {"+1": 0, "0": 1, "-1": 0}}, "ground_state": {"method": "r²SCAN", "program": "our DFT code", "energy_above_hull_meV_per_atom": 52, "magnetic_order": "none"}, "notes_on_the_results": {"notes": ["Aligned by the mean electrostatic potential, HSE06's valence-band top lies 0.87 eV below r²SCAN's, and its conduction-band bottom 0.27 eV above r²SCAN's, whose gap is 3.78 eV with the supercell's settings. Unless it is said below, a deep level stays put while those edges move, so its depth changes by that edge's shift.", "The charges' crossing (+1/−1) lies 4.29 eV above the valence-band top.", "At a charge of +1, it has 3 Mg at 1.95 to 2.08 Å and 1 Ge at 2.24 Å, where O had 1 Ge at 1.85 Å and 3 Mg at 1.94 to 2.04 Å. At a charge of −1, it has 3 Mg at 1.88 to 2.05 Å, where O had 1 Ge at 1.85 Å and 3 Mg at 1.94 to 2.04 Å (of which 1 Ge is now 2.77 Å away), and lies 0.9 Å off the site. At a charge of 0 the defect has the localised electron. 40% of its orbital is on one Ge, with 46% in all on four O nearby. The Ge's 5 bonds to O, of 1.80 to 1.92 Å, lengthen by between 0.02 and 0.16 Å. Farther out, one F at 2.24 Å moves most, by 0.44 Å outwards.", "These energies put the crystal 34 meV per atom above its competing phases of other formulas, so it is taken as level with them, which narrows the chemical potentials' range or fixes them.", "The following capture's numbers are only for information, and aren't settled, since the energy of one of its two charges isn't. At a charge of 0 the defect can capture a hole from the valence-band top, which frees 3.76 eV. The atoms then move, by 2.6 amu^½ Å in mass-weighted distance, and give 1.93 eV to phonons, so the emission peaks at 1.83 eV. Of that relaxation, 0.40 eV is the correction for the cell's size, mostly for the ions' polarisation beyond it. The motion and its forces are only those within the cell. By the forces that set off that motion, the phonons' mean energy is 57 meV, and so the Huang–Rhys factor is 34. That makes the band 0.78 eV wide at half its height in the cold, and 0.87 eV at 300 K. The two states' parabolas cross 0.44 eV up, which is the classical barrier to capture without light. Any error in HSE06's gap passes into these energies.", "At a charge of 0 the electron is loosely trapped. In our tests such ones came out up to 1.1 eV deeper than in HSE06, so that charge's energy and levels aren't settled.", "These numbers aren't settled, and are only for information. The charges that came out stable are +1, 0 and −1. With the Fermi level at the valence-band top, the formation energy came out at 1.11 eV at a charge of 0. A localised carrier's energy is from an orbital of the distorted cell without it, and moves with its band edge from r²SCAN to HSE06. Counted from the valence-band top, the runs put the level (+1/0) at 3.76 eV and the level (0/−1) at 4.82 eV.", "F₂ and O₂ are taken as no richer than at 1000 K and 1 bar, and all else is at 0 K. With the Fermi level less than 2.65 eV above the valence-band top its energy is below zero, so it would form until it had pushed the Fermi level back.", "Only the nearest neighbours are listed, so longer bonds may be left out. HSE06 often makes so wide a gap too narrow, by a few tenths of an eV or, in the widest, by over 2 eV, so levels may lie further from one edge or both than is given, and one just inside the true gap may be missed. The edges' error also passes into the formation energies of charged states, and of those with a shallow or localised carrier.", "The remaining notes are on the crystal's structure and ground state.", "The crystal lies 52 meV per atom above another structure of this formula, a measured one (COD 9010486) in space group Fd-3m."], "on_the_method": {"known_error": "Twenty donors' levels were 0.15 eV from measured ones on average, but the seven deeper than 0.1 eV were 0.4 off and the worst 1.4; formation energies were 0.5 eV off for Schottky and Frenkel pairs, nearly all in halides, and a like calculation of neutral oxygen vacancies was 0.8 eV off."}}, "run_times": {"this_property": ["Our DFT code, r²SCAN single point (14 atoms, 72 k-points): 4 s on 4 vCPUs (AMD EPYC).", "Our DFT code, HSE06 single point with band energies (14 atoms, 48 k-points, bands at 2 k-points): 36 s on 16 vCPUs (AMD EPYC).", "Our DFT code, r²SCAN single point with band energies (14 atoms, 5×5×5 k-mesh, bands at 4 k-points): 5 s on 4 vCPUs (AMD EPYC).", "Our DFT code, r²SCAN DFPT Γ-point phonons, permittivity and Born charges with their ground state (14 atoms, 72 k-points, further k-points of its own for the field's response): 20 s on 16 vCPUs (AMD EPYC).", "pydefect, finite-size charge corrections, 14 runs: 2 to 3 s each on 4 vCPUs (Intel Xeon), summing to 29 s.", "Its runs, timed or not, include those on the perfect crystal, and any on an element, but not those behind its hull of competing phases."]}}